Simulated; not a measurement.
{"formula": "Cd3(TeO3)2Cl2", "space_group": "C2/m", "property": "Bader charges", "method": {"name": "r²SCAN+rVV10, with Bader's analysis of the density", "program": "our DFT code", "known_error": "In our tests on over 100 crystals, our DFT code's and VASP's mean charges of an element differed by 0.01 e in the median, and by about 0.3 e at most, in perchlorates, where our DFT code's match a calculation with all the electrons."}, "notes": ["A Bader charge is not an oxidation state: in a salt it's usually smaller, and in an alloy it also counts how the atoms share the space.", "Our own script averages the atoms' charges, and gives any maximum of the density on a bond between two like atoms of a non-metal or metalloid to those atoms.", "The values leave out spin–orbit coupling.", "The remaining notes are on the crystal's structure and ground state.", "The gap in r²SCAN+rVV10 is typically 20 to 30% too narrow, by our tests."], "caution": "The crystal's structure or ground state is in some doubt; see the notes after the results.", "structure": {"cell": {"a": 10.183, "b": 6.916, "c": 7.638, "beta": 116.83}, "sites": [["Cd", "2a", 0, 0, 0], ["Cd", "4i", 0.4677, 0, 0.2176], ["Te", "4i", 0.1522, 0, 0.7151], ["Cl", "4i", 0.2983, 0, 0.3947], ["O", "4i", 0.3525, 0, 0.8794], ["O", "8j", 0.0825, 0.1866, 0.8322]], "relaxed_in": "r²SCAN+rVV10", "starting_structure": "a calculated one, made by putting other elements into a structure from the Materials Project or the Crystallography Open Database and relaxing it with the learned potential PET-OMat"}, "values": {"mean_charges_e": {"Cd": 1.36, "Te": 2.28, "Cl": -0.7, "O": -1.2}, "mean_basin_volumes_Å3": {"Cd": 16.0, "Te": 19.8, "Cl": 30.6, "O": 15.2}}, "ground_state": {"method": "r²SCAN+rVV10", "program": "our DFT code", "energy_above_hull_meV_per_atom": 52, "magnetic_order": "none"}, "notes_on_the_results": {"notes": ["The remaining notes are on the crystal's structure and ground state.", "The crystal's relaxation moved far from the starting structure.", "The crystal's strongest bonds, judged by their lengths, formed layers before its relaxation, and now form a three-dimensional network."]}, "run_times": {"this_property": ["Our DFT code, r²SCAN+rVV10 single point with Bader charges (13 atoms, 160 k-points): 17 s on 16 vCPUs (Intel Xeon)."]}}